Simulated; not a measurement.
{"formula": "Bi6Cr2O15", "space_group": "Ccc2", "property": "pair of antisites", "of": {"defect": "Bi and Cr on each other's sites", "charge": 0}, "method": {"name": "r²SCAN supercell, relaxed in a fixed cell", "program": "dft", "known_error": "It wasn't checked against measurement; in our tests larger cells changed it by up to 0.52 eV, and may change it by more where the two atoms aren't neighbours or leave their sites."}, "notes": ["Only the neutral defect was calculated, though in a crystal with a gap a charged one may cost less.", "An element's sites are numbered in the order in which the structure lists them.", "The values leave out spin–orbit coupling."], "values": {"energy_to_exchange_two_nearby_atoms_eV": null}, "structure": {"cell": {"a": 12.466, "b": 19.912, "c": 5.921}, "sites": [["Bi", "8d", 0.0993, 0.2015, -0.0005], ["Bi", "8d", 0.1081, 0.0642, 0.3989], ["Bi", "8d", 0.1817, 0.4326, 1], ["Cr", "8d", 0.131, 0.3378, 0.5285], ["O", "4a", 0, 0, 0.2231], ["O", "8d", 0.0104, 0.1568, 0.2768], ["O", "8d", 0.0493, 0.275, 0.5871], ["O", "8d", 0.0679, 0.4088, 0.5349], ["O", "8d", 0.1555, 0.097, 0.0517], ["O", "8d", 0.1867, 0.3279, 0.2794], ["O", "8d", 0.2245, 0.3408, 0.7301], ["O", "8d", 0.2478, 0.4982, 0.2642]], "relaxed_in": "r²SCAN", "starting_structure": "a calculated one from the Materials Project"}, "ground_state": {"method": "r²SCAN", "program": "dft", "energy_above_hull_meV_per_atom": 0, "magnetic_order": "none"}, "notes_on_the_results": {"notes": ["Its energy isn't settled. Of the 39 atoms over 5.0 Å away, it moves 4 by more than the 0.5 Å that is allowed. The largest such move is O's 1.28 Å, so the supercell may be too small for it, or the crystal unstable. In a supercell of 92 atoms that repeats every 11.8 Å, the calculation gave 2.58 eV for the exchange of Bi3–Cr (3.71 Å). A lone swap's energy in this crystal may be very different, so nothing here counts as a value. A learned potential (PET-OMat) finds the crystal itself ready to distort, which may be its own error, so DFT started from the undistorted crystal. Other minima weren't looked for, and one may be lower.", "The remaining notes are on the crystal's structure and ground state.", "Without spin–orbit coupling, a wide gap in r²SCAN of an oxide of Bi is typically within about 10% of the measured edge of absorption."]}, "run_times": {"this_property": ["The learned potential PET-OMat, relaxations of a supercell with an antisite pair (92 atoms, 7 defect positions): 1.9 min on 16 vCPUs (Intel Xeon).", "r²SCAN relaxation in a fixed cell, 9 runs (92 atoms, 9 k-points): from 1.9 min (15 steps) to 12 min (43 steps) on 16 vCPUs, summing to 52 min.", "r²SCAN single point, 16 runs: from 37 s (46 atoms, 32 k-points) to 2.9 min (92 atoms, 9 k-points, spin-polarised) on 16 vCPUs, summing to 30 min.", "r²SCAN single point (46 atoms, 18 k-points): 82 s on 4 vCPUs (Intel Xeon).", "Together these used 23 vCPU-hours.", "Its runs, timed or not, include those on the perfect crystal."]}}